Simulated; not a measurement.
{"formula": "CuBe2", "space_group": "Fd-3m", "property": "Seebeck coefficient against doping and temperature", "of": {"carriers": "holes"}, "method": {"name": "Boltzmann equation at a constant relaxation time, on HSE06's bands with spin–orbit coupling, as our own script fitted them to its levels and r²SCAN's", "program": "The DFT code and BoltzTraP2 26.3.1", "known_error": "In our tests on five undoped semimetals at 300 K, it had the wrong sign in two, and missed the measured coefficients by 8 to 79 μV/K, while it gave another, Fe₂VAl, a false gap of about 1 eV. In later tests with the DFT code on ScAs and WSi₂, whose bands overlap by over 1 eV, it had the right signs, and missed their small coefficients by up to 7 μV/K. Our only test on a doped crystal whose bands overlap by over 0.1 eV in r²SCAN was Cu₃SbSe₄, which is really a semiconductor, and there it missed measured coefficients by up to 370 μV/K."}, "notes": ["Each mass is that of one parabolic band with as many holes and the same conductivity or Seebeck coefficient. Those are of the holes alone, and count the undoped crystal's own among them.", "While one sign of carrier conducts, the coefficient depends on how the relaxation time changes with energy, and not on its length. The second set of values has scattering in proportion to the density of states, which in doped crystals missed measurements by more, nearly always falling short, and sometimes had the wrong sign. Among undoped semimetals it had the measured sign in CoSi, NbP, NbAs, TaAs and ScAs, but on r²SCAN's bands not in Fe₂VAl.", "Doping only moves the Fermi level in the static crystal's bands, which is crude at 10²¹ per cm³. Phonon drag and polarons are left out, and whether the crystal can be so doped or so heated isn't calculated."], "caution": "Some of these results are doubtful; see the notes after them.", "values": {"seebeck_coefficient_microvolt_per_K": null}, "structure": {"origin_choice": 2, "cell": {"a": 5.962}, "sites": [["Cu", "8a", 0.125, 0.125, 0.125], ["Be", "16d", 0.5, 0.5, 0.5]], "relaxed_in": "r²SCAN", "starting_structure": "a calculated one from the Materials Project"}, "ground_state": {"method": "r²SCAN", "program": "dft", "energy_above_hull_meV_per_atom": 0, "magnetic_order": "none"}, "notes_on_the_results": {"notes": ["The interpolation puts a band edge 42 meV beyond every calculated level, which is more than our check allows. So the figures are only a guide, and aren't counted as this crystal's values.", "The bands are r²SCAN's, corrected by a fit to HSE06's own levels at 78 k-points. Near the edges the fit misses a point that is left out of it by about 14 meV, on average.", "The bands have an overlap of 2.83 eV, against an overlap of 2.36 eV in r²SCAN with spin–orbit coupling. A narrow gap or an overlap can change much with the method, and these results with it.", "Within 0.3 eV of their top, the valence bands have maxima at a point near k = (0.32, 0.3, 0) (12 valleys). Here k is in the reciprocal axes of the conventional cell. Valleys with a barrier of under 15 meV between them count as one.", "BoltzTraP2 interpolated the bands from 700 k-points that symmetry leaves distinct, and misses further points in and around the overlap by about 5 meV.", "If the real crystal has a gap, even HSE06 may leave it too narrow or closed, since the structure was relaxed without one, which can move the bonds that set it.", "The undoped crystal's own electrons and holes change the coefficient by 10 μV/K or more up to 10²¹ per cm³ at 300 K, up to 10²¹ at 600 K and up to 10²¹ at 900 K, and the second set's often at heavier doping and lower temperature too. Those values hang on the overlap, and on giving electrons and holes the same relaxation time.", "The undoped values hang on the overlap, and the coefficient above all on the assumption that electrons and holes have the same relaxation time.", "The highest power factor is sought among the dopings of 10¹⁷ to 10²¹ per cm³ that give the coefficient the carriers' own sign, and leave the Fermi level within 0.5 eV of the overlap. At 300, 600 and 900 K it is still rising at one of those limits. At 300, 600 and 900 K its coefficient is under 100 μV/K in size, so the carriers' own conduction of heat would leave a poor thermoelectric."]}, "run_times": {"this_property": ["r²SCAN+SOC single point with band energies, 3 runs (6 atoms, 1,024 k-points): from 11 s (bands at 4 k-points) to 15 s (bands at 35 k-points) on 4 vCPUs (Intel Xeon), summing to 38 s.", "r²SCAN+SOC single point with band energies, 5 runs (6 atoms, 1,024 k-points): from 9 s (bands at 114 k-points) to 21 s (bands at 257 k-points) on 16 vCPUs (Intel Xeon), summing to 70 s.", "Gaussian-process model of a hybrid's correction to the bands, 4 runs: 1 to 3 s each on 4 vCPUs (AMD EPYC), summing to 8 s.", "HSE06+SOC single point with band energies, 3 runs (6 atoms, 5×5×5 k-mesh, light settings): from 29 s to 37 s (both of those: bands at 20 k-points) on 16 vCPUs (Intel Xeon), summing to 99 s.", "BoltzTraP2, band interpolation and Boltzmann transport (6 atoms, 8 bands, 700 irreducible k-points): 62 s on 4 vCPUs (AMD EPYC).", "BoltzTraP2, band interpolation and search for valleys (6 atoms, 8 bands, 700 irreducible k-points): 54 s on 4 vCPUs (AMD EPYC).", "Together these used 56 vCPU-minutes."]}}